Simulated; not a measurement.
{"formula": "CaCl2", "space_group": "P4_2/mnm", "property": "effective masses", "method": {"name": "r²SCAN+rVV10 without spin–orbit coupling or phonons, as the bare bands' conductivity masses, averaged over each edge's carriers at 300 K", "program": "The DFT code and BoltzTraP2 26.3.1", "known_error": "In our tests against HSE06 with spin–orbit coupling, r²SCAN's mean masses were 8% off for the electrons of 12 semiconductors and 13% off for the holes of nine, which were mostly too light."}, "notes": ["A carrier's mass is the harmonic mean over directions.", "The distance to the next band is the least at one k-point, among the states within 0.1 eV of the edge.", "The remaining notes are on the crystal's structure and ground state.", "A measured crystal that otherwise matches it is reported with a distortion to a lower symmetry, which the calculated one lacks.", "A real form can lie above another if it is made at high pressure or temperature. DFT can also misrank two forms, as r²SCAN puts rutile above anatase, and hcp Co above bcc.", "The gap of a halide in r²SCAN+rVV10 is typically 25 to 35% too narrow, by our tests."], "caution": "The crystal's structure or ground state is in some doubt; see the notes after the results.", "values": {"electron_mass_mₑ": 0.95, "electron_masses_by_direction_mₑ": {"in the ab plane": 1.3, "along c": 0.64}, "electron_density_of_states_mass_mₑ": 0.96, "effective_density_of_conduction_states_at_300_K_per_cm3": 2.3e+19, "conduction_bottom_at": "Γ", "distance_to_the_next_conduction_band_eV": 0.22, "hole_mass_mₑ": 2.2, "hole_masses_by_direction_mₑ": {"in the ab plane": 2.1, "along c": 2.5}, "hole_density_of_states_mass_mₑ": 2.1, "effective_density_of_valence_states_at_300_K_per_cm3": 7.9e+19, "valence_top_at": "Γ", "distance_to_the_next_valence_band_eV": 0.23}, "structure": {"cell": {"a": 6.365, "c": 4.147}, "sites": [["Ca", "2a", 0, 0, 0], ["Cl", "4f", 0.3026, 0.3026, 0]], "relaxed_in": "r²SCAN+rVV10", "starting_structure": "a calculated one from the Materials Project"}, "ground_state": {"method": "r²SCAN+rVV10", "program": "dft", "energy_above_hull_meV_per_atom": 13, "magnetic_order": "none"}, "notes_on_the_results": {"notes": ["The remaining notes are on the crystal's structure and ground state.", "The crystal lies 13 meV per atom above another structure of this formula, one built by analogy in space group Pbca."]}, "run_times": {"this_property": ["r²SCAN+rVV10 single point with band energies, 2 runs (6 atoms, 54 k-points): 9 s (bands at 42 k-points) and 12 s (bands at 95 k-points) on 4 vCPUs (AMD EPYC).", "r²SCAN+rVV10 single point with band energies, 3 runs (6 atoms, 54 k-points): from 7 s (bands at 320 k-points) to 8 s (bands at 162 k-points) on 16 vCPUs (AMD EPYC), summing to 22 s.", "BoltzTraP2, band interpolation and Boltzmann transport (6 atoms, 5 bands, 275 irreducible k-points): 5 s on 4 vCPUs (Intel Xeon).", "Together these used 7.6 vCPU-minutes."]}}